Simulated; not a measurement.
{"formula": "KSrGeCl5", "space_group": "C2/c", "property": "refractive index and optical absorption", "method": {"name": "r²SCAN+rVV10 by independent particles, moved to HSE06's gap, without excitons, local fields, phonons or spin–orbit coupling", "program": "dft", "known_error": "In our tests on 54 crystals with direct gaps over 1.2 eV, it missed the refractive index measured below the gap by 3% on average, while Abbe numbers were about a quarter too high, and absorption near the edge was often only half the measured."}, "notes": ["The onsets rest on HSE06's gap, which is too narrow in such halides, and leave out excitons, which lower a real edge and so take back part of that error. In our tests on five, that gap lay from 1.5 eV under the measured edge of absorption to 0.3 above it.", "Coordinates of k are in the reciprocal axes of the conventional cell.", "The remaining notes are on the crystal's structure and ground state.", "The gap of a halide in r²SCAN+rVV10 is typically 25 to 35% too narrow, by our tests."], "values": {"refractive_index_at_long_wavelengths": 1.74, "electronic_permittivity": 3.04, "refractive_index_at_589_nm": 1.78, "refractive_index_at_589_nm_by_polarisation": {"at 14° from c": 1.75, "along b": 1.76, "at 37° from a": 1.84}, "birefringence_at_long_wavelengths": 0.075, "birefringence_at_589_nm": 0.087, "abbe_number": 26, "onset_of_direct_absorption_at_1_per_μm_eV": 4.93, "onset_above_band_gap_eV": 0.03, "onset_of_direct_absorption_at_10_per_μm_eV": 5.02, "direct_absorption_at_589_nm_per_μm": 0, "efficiency_of_an_ideal_solar_cell_0.5_μm_thick_by_direct_absorption_percent": 0.0}, "structure": {"cell": {"a": 10.132, "b": 10.988, "c": 9.674, "beta": 113.2}, "sites": [["K", "4e", 0, 0.0839, 0.25], ["Sr", "4c", 0.25, 0.25, 0], ["Ge", "4e", 0, 0.4888, 0.25], ["Cl", "4e", 0, 0.8071, 0.25], ["Cl", "8f", 0.0144, 0.338, 0.0814], ["Cl", "8f", 0.2158, 0.0076, 0.0965]], "relaxed_in": "r²SCAN+rVV10", "starting_structure": "a calculated one from the Alexandria database"}, "ground_state": {"method": "r²SCAN+rVV10", "program": "dft", "energy_above_hull_meV_per_atom": 102, "magnetic_order": "none"}, "notes_on_the_results": {"notes": ["Every transition is moved up by 0.68 eV, which makes the least direct gap 4.93 eV, as in HSE06. The band gap in HSE06 is 4.89 eV, and without phonons nothing is absorbed between the two.", "The transition across r²SCAN+rVV10's least direct gap, at a point near k = (0.32, 0.48, −0.56), is weak: its Kane energy 2|p|²/m is 0.63 eV, as a mean over polarisations. The first transition at that point whose mean Kane energy is 1 eV or more lies 0.34 eV higher. But absorption is strong just above that gap, so the transition across the least direct gap doesn't describe the edge.", "The polarisations' onsets lie close together: their spread, from where one reaches 1 per μm to where all do, is 0.05 eV.", "Up to 12 eV, the mean ε₂, smoothed by 0.1 eV, has peaks of 3.7 at 5.5 eV, 2.9 at 7.3 eV, 4.0 at 8.7 eV and 3.2 at 10.9 eV."]}, "run_times": {"this_property": ["HSE06 single point with band energies (16 atoms, 12 k-points, bands at 7 k-points): 43 s on 16 vCPUs (Intel Xeon).", "r²SCAN+rVV10 single point with independent-particle optics (16 atoms, 36 k-points, 18-point k-mesh for the optics, 165 bands, k·p interpolation between the k-points): 1.8 min on 4 vCPUs (Intel Xeon).", "r²SCAN+rVV10 single point with independent-particle optics (16 atoms, 36 k-points, 1 k-point for the optics, 52 empty bands): 59 s on 4 vCPUs (Intel Xeon).", "Together these used 23 vCPU-minutes."]}}